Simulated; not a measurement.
{"series": "Wet etching of Si(OH)F₂–OSiH₃, with 4 further water molecules", "what_changes": "the etchant", "about": "These values are gathered from the members' own records, and the series may have further members that aren't given here. A pair of members is compared in the methods that have both. The methods disagree on it if two put it in opposite orders, each by more than any stated margin, and it's otherwise too close to tell if one is within that margin. Signs are counted likewise. A percentage is null where the mean size is within the margin. Agreement between methods doesn't show that they're right.", "quantities": [{"quantity": "the free-energy barrier at 25 °C, in kJ/mol, as the largest rise from the separate reactants, their complex or an intermediate", "methods_and_checks": ["Each cluster is a free molecule, whose name gives the bond that breaks after a dash, or as atoms 1 and 2 of its SMILES, and one step's rate isn't a film's etch rate. The functionals' values are def2-TZVPD single points by PySCF 2.15.1, in SMD water unless another continuum is named, on B3LYP-D4's structures, which a learned potential proposed, and with B3LYP-D4's vibrations. Any CCSD(T) is Psi4 1.11's DLPNO, with MP2's correction to the basis limit and ωB97M-V's solvation. The separate reactants are the cluster alone, and the etchant with its waters, each at 1 mol/L but for water, which is pure. Every method's barrier is along the path whose top is the lowest found by ωB97M-V, though it may start from a minimum beside that path, and every method's highest free energy is on that same path, which needn't be the lowest by the other methods. These calculations missed their check against measurements. ωB97M-V's barriers are 13 kJ/mol (17%) off on average for molecules in water, and order 49 of 53 clearly different pairs rightly, but its differences are about as far off as the measured ones are large. Against films' etch rates it's 27 kJ/mol (30%) off for Si, Ge and their compounds, and 44 (54%) too low for metals' oxides. It orders only 24 of 35 clear pairs of films rightly, and wrongly makes nitride faster than silica in dilute HF, and Ge slower than Si in H₂O₂.", {"for": ["OH⁻", "H₃O⁺ (hydrolysis)"], "about": "Water's own path also runs in such a bath, so a barrier above water's doesn't mean that this etchant slows the step."}, {"for": ["H₃O⁺ (hydrolysis)"], "about": "H₃O⁺ has to stay beside the bond, and one of its own few waters attacks, so its barrier is probably higher than in a bath. "}], "members": [{"member": "water", "note": "Associative.", "ωB97M-V": 43.7, "PBE0-D3(BJ)": 42.7, "r²SCAN-D4": 33.9, "LC-ωPBE-D3(BJ)": 43.6, "CCSD(T)": 57.0, "ωB97M-V in C-PCM": 55.0}, {"member": "OH⁻", "note": "Associative.", "ωB97M-V": 64.5, "PBE0-D3(BJ)": 56.5, "r²SCAN-D4": 53.1, "LC-ωPBE-D3(BJ)": 67.3, "CCSD(T)": 65.4, "ωB97M-V in C-PCM": 57.3}, {"member": "H₃O⁺ (hydrolysis)", "note": "Associative.", "PBE0-D3(BJ)": 61.7, "r²SCAN-D4": 57.8, "LC-ωPBE-D3(BJ)": 63.9, "ωB97M-V in C-PCM": 69.1}, {"member": "F⁻", "note": "Associative. Its record lists a doubt.", "ωB97M-V": 63.3, "PBE0-D3(BJ)": 62.7, "r²SCAN-D4": 53.2, "LC-ωPBE-D3(BJ)": 64.8, "CCSD(T)": 81.0, "ωB97M-V in C-PCM": 63.4}, {"member": "HF₂⁻", "note": "Associative.", "ωB97M-V": 33.4, "PBE0-D3(BJ)": 35.9, "r²SCAN-D4": 32.9, "LC-ωPBE-D3(BJ)": 39.3, "ωB97M-V in C-PCM": 34.7}, {"member": "H₃PO₄", "note": "Associative.", "ωB97M-V": 48.0, "PBE0-D3(BJ)": 49.3, "r²SCAN-D4": 43.9, "LC-ωPBE-D3(BJ)": 50.7, "ωB97M-V in C-PCM": 49.6}]}, {"quantity": "the path's highest free energy above the separate reactants at 25 °C, in kJ/mol", "methods_and_checks": ["Each cluster is a free molecule, whose name gives the bond that breaks after a dash, or as atoms 1 and 2 of its SMILES, and one step's rate isn't a film's etch rate. The functionals' values are def2-TZVPD single points by PySCF 2.15.1, in SMD water unless another continuum is named, on B3LYP-D4's structures, which a learned potential proposed, and with B3LYP-D4's vibrations. Any CCSD(T) is Psi4 1.11's DLPNO, with MP2's correction to the basis limit and ωB97M-V's solvation. The separate reactants are the cluster alone, and the etchant with its waters, each at 1 mol/L but for water, which is pure. Every method's barrier is along the path whose top is the lowest found by ωB97M-V, though it may start from a minimum beside that path, and every method's highest free energy is on that same path, which needn't be the lowest by the other methods. These calculations missed their check against measurements. ωB97M-V's barriers are 13 kJ/mol (17%) off on average for molecules in water, and order 49 of 53 clearly different pairs rightly, but its differences are about as far off as the measured ones are large. Against films' etch rates it's 27 kJ/mol (30%) off for Si, Ge and their compounds, and 44 (54%) too low for metals' oxides. It orders only 24 of 35 clear pairs of films rightly, and wrongly makes nitride faster than silica in dilute HF, and Ge slower than Si in H₂O₂.", {"for": ["OH⁻", "H₃O⁺ (hydrolysis)"], "about": "Water's own path also runs in such a bath, so a barrier above water's doesn't mean that this etchant slows the step."}, {"for": ["H₃O⁺ (hydrolysis)"], "about": "H₃O⁺ has to stay beside the bond, and one of its own few waters attacks, so its barrier is probably higher than in a bath. "}], "members": [{"member": "water", "ωB97M-V": 43.7, "PBE0-D3(BJ)": 42.7, "r²SCAN-D4": 33.9, "LC-ωPBE-D3(BJ)": 43.6, "CCSD(T)": 57.0, "ωB97M-V in C-PCM": 55.0}, {"member": "OH⁻", "ωB97M-V": 19.3, "PBE0-D3(BJ)": 16.6, "r²SCAN-D4": 9.2, "LC-ωPBE-D3(BJ)": 22.0, "CCSD(T)": 32.2, "ωB97M-V in C-PCM": 11.6}, {"member": "H₃O⁺ (hydrolysis)", "PBE0-D3(BJ)": 61.7, "r²SCAN-D4": 57.8, "LC-ωPBE-D3(BJ)": 63.9, "ωB97M-V in C-PCM": 69.1}, {"member": "F⁻", "ωB97M-V": 60.5, "PBE0-D3(BJ)": 62.7, "r²SCAN-D4": 46.0, "LC-ωPBE-D3(BJ)": 64.8, "CCSD(T)": 81.0, "ωB97M-V in C-PCM": 54.7}, {"member": "HF₂⁻", "ωB97M-V": 33.4, "PBE0-D3(BJ)": 35.9, "r²SCAN-D4": 19.5, "LC-ωPBE-D3(BJ)": 39.3, "ωB97M-V in C-PCM": 34.7}, {"member": "H₃PO₄", "ωB97M-V": 48.0, "PBE0-D3(BJ)": 49.3, "r²SCAN-D4": 43.9, "LC-ωPBE-D3(BJ)": 50.7, "ωB97M-V in C-PCM": 49.6}]}, {"quantity": "the free energy of the whole reaction with the neutral reagent, between separate molecules with no explicit water at 25 °C, in kJ/mol", "methods_and_checks": ["Each cluster is a free molecule, whose name gives the bond that breaks after a dash, or as atoms 1 and 2 of its SMILES, and one step's rate isn't a film's etch rate. The functionals' values are def2-TZVPD single points by PySCF 2.15.1, in SMD water unless another continuum is named, on B3LYP-D4's structures, which a learned potential proposed, and with B3LYP-D4's vibrations. Any CCSD(T) is Psi4 1.11's DLPNO, with MP2's correction to the basis limit and ωB97M-V's solvation. The separate reactants are the cluster alone, and the etchant with its waters, each at 1 mol/L but for water, which is pure.", "Against eight measured equilibria, ωB97M-V's net reactions are 28 kJ/mol (109%) too favourable for the four in which HF replaces a borate's OH, and 6 (47%) off on average for the rest.", {"for": ["HF"], "about": "Against the NBS tables (Wagman et al., J. Phys. Chem. Ref. Data 11, Suppl. 2, 1982), ωB97M-V in SMD hydrates a lone HF 14 kJ/mol (43%) too weakly, and a water 4 kJ/mol (16%) too strongly, which by itself makes the side with HF too high."}], "members": [{"member": "water", "ωB97M-V": 1.2, "PBE0-D3(BJ)": 1.5, "r²SCAN-D4": 0.1, "LC-ωPBE-D3(BJ)": 3.1, "CCSD(T)": 3.9, "ωB97M-V in C-PCM": 1.9}, {"member": "HF", "ωB97M-V": -18.7, "PBE0-D3(BJ)": -17.5, "r²SCAN-D4": -22.7, "LC-ωPBE-D3(BJ)": -14.8, "CCSD(T)": -18.5, "ωB97M-V in C-PCM": -15.3}, {"member": "H₃PO₄", "ωB97M-V": 23.0, "PBE0-D3(BJ)": 22.6, "r²SCAN-D4": 22.3, "LC-ωPBE-D3(BJ)": 23.1, "CCSD(T)": 23.3, "ωB97M-V in C-PCM": 24.6}], "agreement": {"margin": 4.0, "all methods": {"on_each_member's_sign": {"agree": 2, "disagree": 0, "too_close_to_tell": 1}, "on_each_pair's_order": {"agree": 3, "disagree": 0}}, "PBE0-D3(BJ) against ωB97M-V": {"on_each_member's_sign": {"agree": 2, "disagree": 0, "too_close_to_tell": 1}, "on_each_pair's_order": {"agree": 3, "disagree": 0}, "mean_difference": 0.367, "mean_absolute_difference_as_percent_of_the_mean_size": 4.4, "mean_absolute_difference_in_changes_between_members_as_percent_of_their_mean_size": 3.8}, "r²SCAN-D4 against ωB97M-V": {"on_each_member's_sign": {"agree": 2, "disagree": 0, "too_close_to_tell": 1}, "on_each_pair's_order": {"agree": 3, "disagree": 0}, "mean_difference": -1.93, "mean_absolute_difference_as_percent_of_the_mean_size": 13.5, "mean_absolute_difference_in_changes_between_members_as_percent_of_their_mean_size": 7.9}, "LC-ωPBE-D3(BJ) against ωB97M-V": {"on_each_member's_sign": {"agree": 2, "disagree": 0, "too_close_to_tell": 1}, "on_each_pair's_order": {"agree": 3, "disagree": 0}, "mean_difference": 1.97, "mean_absolute_difference_as_percent_of_the_mean_size": 13.8, "mean_absolute_difference_in_changes_between_members_as_percent_of_their_mean_size": 9.1}, "CCSD(T) against ωB97M-V": {"on_each_member's_sign": {"agree": 2, "disagree": 0, "too_close_to_tell": 1}, "on_each_pair's_order": {"agree": 3, "disagree": 0}, "mean_difference": 1.07, "mean_absolute_difference_as_percent_of_the_mean_size": 7.5, "mean_absolute_difference_in_changes_between_members_as_percent_of_their_mean_size": 6.0}, "ωB97M-V in C-PCM against ωB97M-V": {"on_each_member's_sign": {"agree": 2, "disagree": 0, "too_close_to_tell": 1}, "on_each_pair's_order": {"agree": 3, "disagree": 0}, "mean_difference": 1.9, "mean_absolute_difference_as_percent_of_the_mean_size": 13.3, "mean_absolute_difference_in_changes_between_members_as_percent_of_their_mean_size": 6.5}}}]}